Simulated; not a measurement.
{"formula": "Zn2InAl", "space_group": "R-3m", "property": "relaxed structure and formation energy", "method": {"name": "r²SCAN", "program": "dft", "known_error": "On alloys and other crystals with few anions or none in our tests, it missed measured formation enthalpies by 0.05 eV per atom and volumes by 1.5% on average. Its competing phases and elements may have used any of our builds. Put on one zero, their energies agreed within 0.13 meV per atom in nine of ten, but about one magnetic run in fifty ended in another state."}, "notes": ["A learned potential took the relaxation's first steps, and DFT finished it. No distortion of lower symmetry was looked for, except any that an order of spins or orbitals brings, so the crystal may be unstable against one.", "The hull is built from a list of measured and predicted phases of these elements, in the same method. Most of those were relaxed by a learned potential and then loosely by DFT, which in a few left the potential's cell as it was.", "The states at the Fermi level are averaged over about 0.1 eV.", "The formation energy is relative to hcp Zn, tetragonal In and fcc Al.", "Our list of phases has no other structure of this formula, so none was compared."], "structure": {"cell": {"a": 3.159, "c": 25.038}, "sites": [["Zn", "6c", 0, 0, 0.2443], ["In", "3a", 0, 0, 0], ["Al", "3b", 0, 0, 0.5]], "relaxed_in": "r²SCAN", "before_relaxation": {"source": "a calculated one from the Alexandria database", "space_group": "R-3m", "cell": {"a": 3.122, "c": 26.453}, "sites": [["Zn", "6c", 0, 0, 0.2435], ["In", "3a", 0, 0, 0], ["Al", "3b", 0, 0, 0.5]]}}, "values": {"formation_energy_eV_per_atom": 0.115, "energy_above_hull_meV_per_atom": 119, "cohesive_energy_eV_per_atom": 2.12, "band_gap_eV": 0.0, "states_at_fermi_level_per_eV_per_atom": 0.27, "unenhanced_sommerfeld_coefficient_mJ_per_K2_per_mol_of_atoms": 0.63, "density_g_per_cm3": 6.28, "volume_Å3_per_atom": 18.03, "magnetic_order": "none", "dimensions_of_bonding": 3, "is_polar": false, "nearest_neighbours_Å": {"Zn–Al": 2.66, "Zn–In": 2.88}, "neighbours": {"Zn": "3 Al at 2.66 Å, 3 In at 2.88 Å and 6 Zn at 3.16 Å [cuboctahedron]", "In": "6 Zn at 2.88 Å and 6 In at 3.16 Å [cuboctahedron]", "Al": "6 Zn at 2.66 Å and 6 Al at 3.16 Å [distorted cuboctahedron]"}, "lowest_mixture_of_other_formulas": [{"formula": "ZnIn2", "space_group": "Fm-3m", "share_of_atoms": 0.375, "formation_energy_eV_per_atom": -0.011, "structure_is_from": "Alexandria"}, {"formula": "Zn", "share_of_atoms": 0.375}, {"formula": "Al", "share_of_atoms": 0.25}], "energy_above_that_mixture_meV_per_atom": 119}, "notes_on_the_results": {"notes": ["No lower state came from starting with parallel spins."]}, "run_times": {"relaxation_and_ground_state": ["The learned potential PET-MAD, first guess at the structure, which DFT may not use (4 atoms): 13 s on 4 vCPUs (AMD EPYC).", "r²SCAN single point, 4 runs (4 atoms): from 6 s (578 k-points, light settings) to 10 s (578 k-points, spin-polarised, light settings) on 4 vCPUs (Intel Xeon), summing to 32 s.", "r²SCAN relaxation (4 atoms, 675 k-points, 8 steps): 27 s on 4 vCPUs (Intel Xeon).", "r²SCAN relaxation (4 atoms, 3,267 k-points, 6 steps): 8 s on 16 vCPUs (AMD EPYC).", "r²SCAN single point with band energies (4 atoms, 722 k-points, bands at 324 k-points): 15 s on 4 vCPUs (Intel Xeon).", "Together these used 7.9 vCPU-minutes."]}}